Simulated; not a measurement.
{"formula": "C10H16O3", "space_group": "P2_1", "property": "spin–orbit splittings at the band edges", "method": {"name": "r²SCAN with spin–orbit coupling", "program": "dft", "known_error": "In our tests on 11 semiconductors with no atom heavier than tellurium, r²SCAN's split-off energies were typically 5% under the measured ones (in Carrier and Wei, arXiv:cond-mat/0403409), while its gaps are usually too narrow, and its spin splittings have had only one test against measurement (Sakano et al., arXiv:1205.3005)."}, "notes": ["The bands, and so the gap, were made self-consistent with spin–orbit coupling, with no atom moved.", "Coordinates of k are in the reciprocal axes of the conventional cell.", "The remaining notes are on the crystal's structure and ground state.", "In a crystal of molecules, the gap in r²SCAN+rVV10 was typically 35 to 45% narrower than by G₀W₀ in our tests."], "structure": {"cell": {"a": 5.884, "b": 8.282, "c": 9.888, "beta": 90.63}, "sites": [["C", "2a", 0.0027, 0, 0.2384], ["C", "2a", 0.014, 0.951, 0.0917], ["C", "2a", 0.0654, 0.3078, 0.2503], ["C", "2a", 0.163, 0.1404, 0.2755], ["C", "2a", 0.2398, 0.5248, 0.7161], ["C", "2a", 0.236, 0.4425, 0.2771], ["C", "2a", 0.2277, 0.1014, 0.4216], ["C", "2a", 0.2266, 0.9198, 0.4219], ["C", "2a", 0.4316, 0.4529, 0.1802], ["C", "2a", 0.4181, 0.0987, 0.8037], ["H", "2a", 0.0443, 0.5516, 0.9714], ["H", "2a", 0.0986, 0.349, 0.9289], ["H", "2a", 0.0046, 0.3154, 0.1456], ["H", "2a", 0.082, 0.8261, 0.6853], ["H", "2a", 0.0979, 0.1435, 0.4926], ["H", "2a", 0.1538, 0.5615, 0.2774], ["H", "2a", 0.1875, 0.9204, 0.0631], ["H", "2a", 0.2475, 0.5614, 0.6103], ["H", "2a", 0.3191, 0.6195, 0.7772], ["H", "2a", 0.3366, 0.4138, 0.7303], ["H", "2a", 0.3135, 0.4322, 0.3784], ["H", "2a", 0.3141, 0.1259, 0.2134], ["H", "2a", 0.2439, 0.0696, 0.8307], ["H", "2a", 0.3913, 0.1486, 0.4556], ["H", "2a", 0.4793, 0.191, 0.8748], ["H", "2a", 0.4255, 0.1482, 0.7017], ["O", "2a", 0.0994, 0.8641, 0.3184], ["O", "2a", 0.3222, 0.8283, 0.4994], ["O", "2a", 0.4645, 0.3532, 0.0919]], "relaxed_in": "r²SCAN+rVV10", "starting_structure": "a measured one from the Crystallography Open Database"}, "values": {"r²SCAN_gap_without_the_coupling_eV": 4.43, "r²SCAN_gap_with_the_coupling_eV": 4.43, "valence_top_at": "near k = (0, 0, 0.33)", "conduction_bottom_at": "zone-boundary point k = (0.5, 0, 0)", "valence_spin_splitting_meV": 0, "valence_spin_splitting_coefficient_α_eV_Å": "under 0.05", "conduction_spin_splitting_meV": 0, "conduction_spin_splitting_coefficient_α_eV_Å": "under 0.05"}, "ground_state": {"method": "r²SCAN+rVV10", "program": "dft", "energy_above_hull_meV_per_atom": 114, "magnetic_order": "none"}, "notes_on_the_results": {"notes": ["Without the coupling, neither edge is a threefold level that lies clear of the other bands, so no split-off energy is given.", "Spins at the valence edge: the band's two branches lie within 1 meV of each other. Near the zone-boundary point k = (0, 0, 0.5) they have no splitting that is linear in k, or one with a coefficient under 0.05 eV Å.", "Spins at the conduction edge: the band's two branches lie within 1 meV of each other. Near the zone-boundary point k = (0.5, 0, 0) they have no splitting that is linear in k, or one with a coefficient under 0.05 eV Å.", "The remaining notes are on the crystal's structure and ground state.", "Its volume ends 9% smaller than in the measured structure from which it began. The calculation leaves out thermal and zero-point expansion."]}, "run_times": {"this_property": ["r²SCAN single point, 2 runs (58 atoms): 11 s (90 k-points) and 12 s (24 k-points) on 16 vCPUs.", "r²SCAN single point with band energies, 2 runs (58 atoms, 24 k-points): 23 s (bands at 58 k-points) and 32 s (bands at 44 k-points) on 16 vCPUs (Intel Xeon).", "r²SCAN+SOC single point with band energies (58 atoms, 24 k-points, with a search for the band edges over many further k-points): 56 s on 16 vCPUs (AMD EPYC).", "Together these used 36 vCPU-minutes."]}}